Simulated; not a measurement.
{"subject": "InGaZnO₄ with Ta on 4% of the Ga sites (4.9×10²⁰ cm⁻³)", "series": ["Dopants on 4% of the Ga sites of InGaZnO₄ (4.9×10²⁰ cm⁻³)", "Ta on Ga in InGaZnO₄"], "host": {"name": "InGaZnO₄", "space_group": "R3m", "conventional_vectors_ang": {"a": [-1.655, 2.867, 0.0], "b": [3.311, 0.0, 0.0], "c": [0.0, 0.0, -25.765]}, "about": "Its lattice was relaxed beforehand in our DFT code, with r²SCAN. It's a crystal with its Ga and Zn in separate layers. Real IGZO has those mixed, and in transistors is mostly amorphous.", "conduction_edge_at": "Γ", "valence_edge_at": "0.33 of the way from Γ to Z"}, "cell": {"about": "One neutral dopant in a periodic cell with the undoped lattice, so the dopants form an ordered array, all of them substitutional, with no pairs, clusters or compensating defects. It doesn't show whether so much can be dissolved, or how much of it would be active in a real sample. In particular, one neutral dopant can't form a negative DX centre by taking another's electron.", "formula": "Zn25In25Ga24O100Ta", "nearest_dopants_apart_ang": 12.8, "vectors_ang": [[0.0, -9.557, -8.588], [8.277, -4.779, 8.588], [-8.277, -4.779, 8.588]]}, "structure": {"method": "r²SCAN in VASP 6.6.1 (our patched build), on a k-mesh of 2×2×2, shifted off Γ, with our own optimiser. PBEsol first relaxed 6 starts with no symmetry in a cell of 63 atoms: the dopant on its site, with its neighbours moved out or in, with a bond broken in either of two ways, and shaken. r²SCAN then relaxed the lowest few there, each with the symmetry that it nearly had, and the best once more with no symmetry and a bond stretched. That search was repeated in a cell of 28 atoms, where free electrons cost more, and its best form, if new, was tried too. The lowest, and up to five others that might be lower at this concentration, were then relaxed in this cell. A form with less symmetry is taken only if it's lower by about 0.03 eV. In r²SCAN, a dopant whose valence differs from the replaced atom's began with a moment, and unless one is given lost it, or was lower without it. A hybrid's own relaxation, which wasn't run, might trap a carrier that this leaves free.", "known_error": "The search can miss a lower form for a dopant with two or more spare electrons. ", "site": "Ga site, beside 5 O", "point_group": "3m", "keeps_the_site's_symmetry": true, "dopant's_move_ang": 0.0, "bonds_ang": ["O 1.893", "O 1.893", "O 1.893", "O 1.971", "O 1.987"], "the_replaced_atom's_bonds_ang": ["O 1.911", "O 1.911", "O 1.911", "O 1.954", "O 1.971"], "atoms_near_the_dopant_ang": ["Ta 0.000 0.000 0.000", "O -1.639 0.946 0.002", "O 1.639 0.947 0.002", "O 0.000 -1.893 0.002", "O 0.000 0.000 1.970", "O 0.000 0.000 -1.987", "Zn -1.723 0.995 -2.620", "Zn 1.723 0.995 -2.620", "Zn 0.000 -1.990 -2.620", "Ga 3.388 -0.025 0.016", "Ga -3.388 -0.025 0.016", "Ga -1.716 -2.922 0.016", "Ga 1.716 -2.922 0.016", "Ga 1.672 2.947 0.016", "Ga -1.672 2.947 0.016", "In -1.688 0.974 3.124", "In 1.688 0.974 3.124", "In 0.000 -1.949 3.124", "O 3.289 0.010 -1.939", "O -3.289 0.010 -1.939", "O -1.636 -2.853 -1.939", "O 1.636 -2.853 -1.939", "O 1.653 2.844 -1.939", "O -1.653 2.844 -1.939", "O 3.284 0.016 1.949", "O -3.284 0.016 1.949", "O -1.628 -2.852 1.949", "O 1.628 -2.852 1.949", "O 1.656 2.836 1.949", "O -1.656 2.836 1.949", "O -3.328 -1.922 -0.011", "O 3.328 -1.922 -0.011", "O 0.000 3.843 -0.011"]}, "lattice_strain": {"method": "r²SCAN in VASP 6.6.1 (our patched build): the doped cell's stress, less the undoped cell's and corrected for the plane waves' cutoff and the forces left on its atoms, over the host's stiffness. This is the strain that would free the cell, to first order, averaged over the dopant's orientations. It includes the free carriers' own effect. The bands below are at the undoped lattice, and the gap's further change is the undoped host's under this strain, in r²SCAN.", "known_error": "Against measured lattices, for 17 dopants in Si, Ge, diamond, GaAs, GaSb and two oxides, the median error in the strain over the dopants' density was 0.25 Å³, or 9%, with every sign right, which passed our check. In those oxides, Nb's in SrTiO₃ was 1% too large, and Sn's in In₂O₃ 37% too small. It has no layered host.", "mean_linear_strain_percent": 0.282, "by_axis_percent": {"across c": 0.342, "along c": 0.16}, "linear_strain_over_the_dopants'_density_ang3": 5.74, "gap's_further_change_eV": -0.03}, "bands": {"method": "Each method is a self-consistent run in VASP 6.6.1 (our patched build) on the structure above, with a Gaussian smearing of 0.08 eV and no spin–orbit coupling. Our own script unfolds its orbitals by projecting them on the host's Bloch states. A doped cell's band edge is where most of the weight of the host's edge state has gone, so the dopant's own states may lie in the gap beyond it. Where the dopant splits degenerate states, an edge or valley is the mean of those that fold onto one k-point of the cell. Changes are from the same cell with no dopant, and an edge's own shift is against the mean potential at the cores of the host's atoms beyond the dopant's neighbours. A share on an atom is that of the weight within all the atoms' spheres. Carriers count as free where over half of their orbital (or 35%, if that gives a whole number of them) lies on the host's few states nearest the edge, or nearly all on its nearest dozen, and the edge itself holds some. Two filled orbitals that share one such state evenly count as one. The plane waves reach 430 eV, with the PAW files Ga_d_GW, In_d_GW, O_GW, Ta_pv and Zn_GW. The undoped host's Fermi surface for that many carriers comes from fine k-meshes of its primitive cell, in the same method, at 0 K, and gives the rigid bands' values. The unfolded band's shift and slope at one pair of k-points then give the values with the dopant, and those with the same carriers in a uniform background in its place. Those points lie away from the array's Bragg planes, on HSE06's surface for the nearest of 0.5, 1, 2 or 3 carriers in the cell. An ordered array also slows an orbital just by mixing in the host's states that it folds nearby, as a random alloy wouldn't. So the slope is divided by that which the same mixture of up to 14 of the nearest would have in the rigid bands. The Fermi level and the edges keep the array's repulsion between those states, except among nearly level ones, whose mean is taken. The optical mass is ne²/ε₀ωp², with ωp unscreened, so a measured plasma edge lies lower by about √ε∞. It has no enhancement by phonons. None of these functionals has the carriers' dynamical screening, which narrows a real doped crystal's gap, and only the hybrid has part of their exchange. The absorption edge is the lowest vertical transition that the carriers don't block, whether or not it's allowed, with no excitons or band tails. The band that holds no carriers is taken to shift as its edge does. The array folds host states near the conduction edge onto each other, and the dopant's self-consistent potential mixes them. The scattering potential is the root-mean-square matrix element between those that first become nearly level, about 0.80 eV from the edge and 0.50 Å⁻¹ apart, times the cell's volume. Where a second band is nearly level at the same wavevector, the mean includes the element with it too, which may be zero by symmetry. In the Born approximation the rate of scattering between them goes as its square. It isn't a mobility, and says nothing of scattering between other states. It's left out where the dopant mixes them strongly with further levels. Levels are from the doped cell's valence edge, and their ranges are over the k-points that were run. The dopant's own are the states with over a quarter of their weight on it, within the energies that were looked at.", "known_error": "The masses missed our check against measured plasma energies: for 10 pairs of host and dopant, HSE06's median error was 32%, and the meta-GGAs' 19 to 34%. In HSE06, Mo in In₂O₃ got no mass, and counts as a miss. P in Ge was within 1%, Sn in In₂O₃ about 10% too light, C in GaAs 45% too heavy, and Nb in SrTiO₃ 65% too light. Two labs' masses for Al in ZnO themselves differ by a factor of 1.8. The rise of the absorption edge, or of the Fermi level over the valence edge, missed our check: for 10 donors in oxides and GaN, HSE06's was always above the measured one, by a median of 0.24 eV, or 82%, and the meta-GGAs' by 0.23 to 0.29 eV. It had the right order in 39 of the 41 pairs of one lab's samples that differ by over 0.05 eV. The gap's narrowing by carriers missed our check: for Si in β-Ga₂O₃ and Zn in GaAs, HSE06 gave only about 12% of that inferred from measurements, and the meta-GGAs about 5%. In our tests on F in ZnO and Al in Si, a cutoff of 620 eV with finer grids moved the meta-GGAs' change of gap, Fermi level and mass by at most 1%. For Al in 54 atoms of Si, a finer k-mesh moved HSE06's by 3%, 1% and under 1%. The array's shape matters. For 147 dopants in two shapes of cell, scaled to one concentration, r²SCAN's change of gap differed by a median of 0.012 eV (28% of it), and for one in ten by over 0.04 eV, or more than its own size. Between two shapes of cell, for 120 donors and acceptors in r²SCAN, the dopant's effect on the Fermi level differed by a median of 0.006 eV (2% of its depth), and for one in ten by over 0.04 eV (9%). Its effect on the mass differed by under 4% of the mass for nine in ten.", "r²SCAN, a meta-GGA": {"k_mesh": "3×3×3, through Γ", "spin": "It was run without spin.", "outcome": "Each dopant gives 2 free electrons to the host's conduction band, or 9.8×10²⁰ cm⁻³.", "undoped_gap_eV": 1.749, "gap_change_eV": -0.007, "conduction_edge": {"shift_eV": -0.017, "weight_kept_percent": 99, "on_the_dopant_percent": 0.5}, "valence_edge": {"shift_eV": -0.01, "weight_kept_percent": 91, "on_the_dopant_percent": 0.0, "split_between": [{"shift_eV": -0.422, "weight_percent": 7}, {"shift_eV": -0.004, "weight_percent": 89}]}, "free_electrons": {"with_the_dopant": {"fermi_level_above_the_conduction_edge_eV": 1.116, "fermi_level_above_the_valence_edge_eV": 2.858, "absorption_edge's_rise_eV": 1.111, "optical_mass_in_electron_masses": 0.418, "unscreened_plasma_energy_eV": 1.8}, "undoped_in_a_uniform_background": {"gap_change_eV": -0.002, "fermi_level_above_the_conduction_edge_eV": 1.14, "absorption_edge's_rise_eV": 1.141, "optical_mass_in_electron_masses": 0.412, "unscreened_plasma_energy_eV": 1.81}, "undoped_with_rigid_bands": {"fermi_level_above_the_conduction_edge_eV": 1.135, "absorption_edge's_rise_eV": 1.137, "optical_mass_in_electron_masses": 0.414, "optical_mass_by_axis": {"across c": 0.411, "along c": 0.422}, "unscreened_plasma_energy_eV": 1.81, "states_at_the_fermi_level_per_eV_cm3": 1.7e+21}}, "band_at_the_fermi_surface": {"slope_over_the_undoped_band's": 0.99, "with_only_the_seven_nearest_put_down_to_the_array": 0.99, "with_the_array's_own_slowing": 0.99, "weight_kept_percent": 99, "on_the_dopant_percent": 0.4, "on_the_replaced_atom_when_undoped_percent": 0.6}, "scattering_potential_for_electrons_eV_ang3": 23.0, "dopant's_own_levels": [{"shell": "d", "lies": "in the conduction band", "mean_eV": 3.75, "range_eV": [3.68, 3.78], "filled_percent": 0, "on_the_dopant_percent": 66}, {"shell": "d", "lies": "in the conduction band", "mean_eV": 4.31, "range_eV": [4.23, 4.37], "filled_percent": 0, "on_the_dopant_percent": 45}], "energies_looked_at_eV": [-1.2, 5.2]}, "TASK, a meta-GGA made for band gaps": {"k_mesh": "3×3×3, through Γ", "spin": "It was run without spin.", "outcome": "Each dopant gives 2 free electrons to the host's conduction band, or 9.8×10²⁰ cm⁻³.", "undoped_gap_eV": 2.669, "gap_change_eV": -0.034, "conduction_edge": {"shift_eV": -0.051, "weight_kept_percent": 99, "on_the_dopant_percent": 0.5}, "valence_edge": {"shift_eV": -0.017, "weight_kept_percent": 91, "on_the_dopant_percent": 0.0}, "free_electrons": {"with_the_dopant": {"fermi_level_above_the_conduction_edge_eV": 1.041, "fermi_level_above_the_valence_edge_eV": 3.676, "absorption_edge's_rise_eV": 1.009, "optical_mass_in_electron_masses": 0.422, "unscreened_plasma_energy_eV": 1.79}, "undoped_in_a_uniform_background": {"gap_change_eV": -0.027, "fermi_level_above_the_conduction_edge_eV": 1.061, "absorption_edge's_rise_eV": 1.037, "optical_mass_in_electron_masses": 0.416, "unscreened_plasma_energy_eV": 1.8}, "undoped_with_rigid_bands": {"fermi_level_above_the_conduction_edge_eV": 1.051, "absorption_edge's_rise_eV": 1.053, "optical_mass_in_electron_masses": 0.423, "optical_mass_by_axis": {"across c": 0.415, "along c": 0.441}, "unscreened_plasma_energy_eV": 1.79, "states_at_the_fermi_level_per_eV_cm3": 1.7e+21}}, "band_at_the_fermi_surface": {"slope_over_the_undoped_band's": 1.0, "with_only_the_seven_nearest_put_down_to_the_array": 1.0, "with_the_array's_own_slowing": 1.0, "weight_kept_percent": 98, "on_the_dopant_percent": 0.6, "mostly_in_its_shell": "s", "on_the_replaced_atom_when_undoped_percent": 0.7}, "scattering_potential_for_electrons_eV_ang3": 32.0, "dopant's_own_levels": [{"shell": "d", "lies": "in the conduction band", "mean_eV": 4.13, "range_eV": [4.1, 4.19], "filled_percent": 0, "on_the_dopant_percent": 68}, {"shell": "d", "lies": "in the conduction band", "mean_eV": 4.86, "range_eV": [4.73, 4.96], "filled_percent": 0, "on_the_dopant_percent": 48}], "energies_looked_at_eV": [-1.2, 6.1]}, "LAK, a meta-GGA made for gaps and bonding": {"k_mesh": "3×3×3, through Γ", "spin": "It was run without spin.", "outcome": "Each dopant gives 2 free electrons to the host's conduction band, or 9.8×10²⁰ cm⁻³.", "undoped_gap_eV": 1.98, "gap_change_eV": 0.0, "conduction_edge": {"shift_eV": -0.009, "weight_kept_percent": 99, "on_the_dopant_percent": 0.5}, "valence_edge": {"shift_eV": -0.01, "weight_kept_percent": 91, "on_the_dopant_percent": 0.0, "split_between": [{"shift_eV": -0.436, "weight_percent": 7}, {"shift_eV": -0.003, "weight_percent": 89}]}, "free_electrons": {"with_the_dopant": {"fermi_level_above_the_conduction_edge_eV": 1.086, "fermi_level_above_the_valence_edge_eV": 3.067, "absorption_edge's_rise_eV": 1.088, "optical_mass_in_electron_masses": 0.421, "unscreened_plasma_energy_eV": 1.79}, "undoped_in_a_uniform_background": {"gap_change_eV": 0.012, "fermi_level_above_the_conduction_edge_eV": 1.109, "absorption_edge's_rise_eV": 1.122, "optical_mass_in_electron_masses": 0.414, "unscreened_plasma_energy_eV": 1.81}, "undoped_with_rigid_bands": {"fermi_level_above_the_conduction_edge_eV": 1.107, "absorption_edge's_rise_eV": 1.108, "optical_mass_in_electron_masses": 0.416, "optical_mass_by_axis": {"across c": 0.411, "along c": 0.424}, "unscreened_plasma_energy_eV": 1.8, "states_at_the_fermi_level_per_eV_cm3": 1.7e+21}}, "band_at_the_fermi_surface": {"slope_over_the_undoped_band's": 0.99, "with_only_the_seven_nearest_put_down_to_the_array": 0.99, "with_the_array's_own_slowing": 0.98, "weight_kept_percent": 98, "on_the_dopant_percent": 0.5, "on_the_replaced_atom_when_undoped_percent": 0.6}, "scattering_potential_for_electrons_eV_ang3": 29.0, "dopant's_own_levels": [{"shell": "d", "lies": "in the conduction band", "mean_eV": 3.9, "range_eV": [3.85, 3.94], "filled_percent": 0, "on_the_dopant_percent": 68}, {"shell": "d", "lies": "in the conduction band", "mean_eV": 4.42, "range_eV": [4.37, 4.47], "filled_percent": 0, "on_the_dopant_percent": 48}], "energies_looked_at_eV": [-1.2, 5.5]}, "no_result": {"HSE06": "It wasn't run in this cell."}, "agreement": "The methods agree on the number of free carriers. At the undoped lattice the gap changes by no more than 0.01 eV in r²SCAN and LAK, and narrows in TASK. Against the rigid bands', the optical mass changes by no more than 8% in r²SCAN, TASK and LAK."}, "run_times": ["PBEsol relaxation of a doped cell in VASP, 12 runs (28 to 63 atoms): 91 to 1,441 s each on 8 vCPUs (AMD EPYC, Intel Xeon).", "r²SCAN relaxation of a doped cell in VASP, 13 runs (28 to 175 atoms): 220 to 21,656 s each on 32 vCPUs (AMD EPYC, Intel Xeon).", "r²SCAN relaxation of a doped cell in VASP, 2 runs (28 atoms): 741 to 1,486 s each on 16 vCPUs (Intel Xeon).", "r²SCAN bands of the doped cell in VASP (175 atoms): 4,811 s on 32 vCPUs (AMD EPYC).", "r²SCAN stress of the doped cell in VASP (175 atoms): 6,601 s on 32 vCPUs (AMD EPYC).", "r²SCAN stress of the undoped cell in VASP (175 atoms): 6,287 s on 32 vCPUs (AMD EPYC).", "r²SCAN bands of the undoped cell in VASP (175 atoms): 3,316 s on 32 vCPUs (Intel Xeon).", "r²SCAN bands of the undoped cell with carriers in a uniform background in VASP (175 atoms): 5,846 s on 32 vCPUs (AMD EPYC).", "TASK bands of the doped cell in VASP (175 atoms): 10,415 s on 32 vCPUs (AMD EPYC).", "TASK bands of the undoped cell in VASP (175 atoms): 14,396 s on 32 vCPUs (AMD EPYC).", "TASK bands of the undoped cell with carriers in a uniform background in VASP (175 atoms): 10,469 s on 32 vCPUs (AMD EPYC).", "LAK bands of the doped cell in VASP (175 atoms): 4,108 s on 32 vCPUs (Intel Xeon).", "LAK bands of the undoped cell in VASP (175 atoms): 4,098 s on 32 vCPUs (AMD EPYC).", "LAK bands of the undoped cell with carriers in a uniform background in VASP (175 atoms): 6,181 s on 32 vCPUs (AMD EPYC)."]}